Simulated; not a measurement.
{"fragment": "SiF2CH3", "formula": "SiCH3F2", "face": "IrSi(011)", "about": "Part of a network of reactions for the thermal atomic layer deposition of IrSi on itself. The slab was cut from the crystal at rev-vdW-DF2's lattice (a = 5.556, b = 3.295, c = 6.265 Å), and is 7.4 Å thick, with its lowest 50% of atoms held and Si outermost. In rev-vdW-DF2 it had the lowest surface energy, by only 1 to 3%, of 38 endings of 9 low-index faces that aren't polar, each in its smallest cell, at chemical potentials midway between those of the film's equilibria with its two neighbouring solids. In rev-vdW-DF2's tests of this slab with Cl, CO and an adatom, a finer k-mesh than the energies' moved an energy of adsorption by up to 0.03 eV (1.6%), and more held layers by 0.07 eV (4.1%), where the percentages are of those energies' mean size.", "method": "Plane-wave PAW DFT. rev-vdW-DF2 made the structures and vibrations, from starts that learned potentials proposed, and r²SCAN+rVV10, optB88-vdW and RPBE are single points on those structures. optB88-vdW is close kin to rev-vdW-DF2, so their agreement shows little, and RPBE has no dispersion, so it binds large fragments too weakly. A star marks what is adsorbed. Each fragment is alone in its cell on a clean face, where a film that grows is crowded and rough. Energies are electronic, with no zero-point energy unless they say so. The slab is Ir48Si48, with its lowest 48 atoms held, in a cell of 1.57 nm² by 25 Å, with a dipole correction. Its k-mesh is 2×2 shifted for structures and 2×2 shifted for energies, which are extrapolated from a Gaussian smearing of 0.2 eV. Each energy had a search for lower electronic states. rev-vdW-DF2's also tested for a magnet, and the other methods have spin only where it found one. Free molecules and solids were relaxed in rev-vdW-DF2 too, in cells and meshes of their own, and each method has one cutoff for them and the slab. Atoms count as bonded within 1.22 times the sum of their covalent radii plus 0.1 Å, and hollows of different stacking aren't told apart. Wavenumbers are with the slab held still, so by the reduced mass the stretch of a bond to one of its atoms is too low, by up to about half where that atom is much the lighter.", "search": "The learned potential PET-MAD relaxed 112 starts, which were made by docking it at random sites. It then tried 64 changes to the lowest. Another learned potential relaxed 144 more starts. DFT relaxed 5 of the proposed structures.", "known_errors": ["Against 9 binding energies of H, O and small molecules on Ru, Rh and Ir, derived from measurements, the mean absolute error was 0.33 eV (29% of the mean size) in rev-vdW-DF2, 0.49 (43%) in r²SCAN+rVV10, 0.33 (29%) in optB88-vdW and 0.29 (25%) in RPBE. In rev-vdW-DF2, all of them were too strong. RPBE's error is mostly that of NH₃ and two alkanes, which it binds too weakly or not at all. In rev-vdW-DF2, 7 differences between them of over 0.2 eV (0.61 on average) were 25% off, and 100% had the right sign. So rev-vdW-DF2 missed our pass mark (0.2 eV and 25%, with differences under 50% off and 85% right in sign). Trends between faces are barely tested. No measured case had a halogen, a precursor or a large ligand, or was on Mo or a compound.", "A random 75 early fragments were searched again, about three times as hard and from another seed. In rev-vdW-DF2 that found a state over 0.1 eV lower (3% of a mean formation energy) in 6 of them, by at most 0.8 eV. The larger ones among them had had about 50 to 65 starts on PET-MAD, where later ones have 112."], "first_starts_that_became_something_else_on_PET-MAD": {"SiFCH3* + F*": 10, "SiCH3* + 2 F*": 2, "CH3* + SiF2*": 1}, "formation_energy_eV": {"reaction": "CH4(g) + SiH4(g) + 2 HF(g) → SiF2CH3* + 3.5 H2(g)", "rev-vdW-DF2": -3.62, "r²SCAN+rVV10": -4.03, "optB88-vdW": -3.68, "RPBE": -2.52, "range": "1.51 eV, 44% of their mean size (0.41 eV without RPBE)", "signs": "agree"}, "in_rev-vdW-DF2": {"bonded": "Si to 1 Ir and 1 Si; F to 1 Si", "bonds_to_the_slab_Å": {"Si5–Ir(s)": [2.3], "Si5–Si(s)": [2.78], "F7–Si(s)": [1.89]}, "own_bonds_Å": {"C1–H2": 1.1, "C1–H3": 1.1, "C1–H4": 1.1, "C1–Si5": 1.86, "Si5–F6": 1.62, "Si5–F7": 1.82}, "bader_charge_e": 0.17, "bader_charges_e": {"C1": -0.74, "H2": 0.03, "H3": 0.04, "H4": 0.04, "Si5": 2.57, "F6": -0.86, "F7": -0.89}, "work_function_eV": {"clean": 4.95, "with_it": 4.82}, "d_band_centre_of_the_bonded_atoms_when_clean_eV": -2.08, "largest_move_of_a_slab_atom_Å": 0.25, "wavenumbers_cm-1": "47 88 96 160 177 205 225 246 288 380 468 711 762 770 830 1235 1390 1392 2940 3020 3032", "poses_and_their_eV_above_it_on_the_structures_mesh": [["Si to 1 Ir and 1 Si; F to 1 Si", 0.0], ["Si to 1 Ir and 1 Si; F to 1 Si", 0.02], ["Si to 1 Ir and 1 Si; F to 1 Si", 0.08]], "structure_Å": "C1 0.00 0.00 2.73; H2 1.04 0.35 2.81; H3 -0.44 -0.04 3.74; H4 0.00 -1.01 2.30; Si5 -1.00 1.16 1.69; F6 -1.25 2.45 2.63; F7 -2.64 0.39 1.90; Ir(s) -1.09 1.55 -0.58; Si(s) -3.11 0.36 0.07"}, "doubts": ["Some of these results are doubtful; see the notes after them."], "notes_on_the_results": {"doubts": ["In DFT 1 of its 5 starts didn't stay whole, and the lowest of those became SiFCH3* + F*, so this minimum may be a high and short-lived one, whose energy is no guide to how strongly the face binds it."]}, "run_times": ["a search for a fragment's poses with the learned potential PET-MAD (103 atoms): 545 s on 16 vCPUs (AMD EPYC).", "relaxations with a learned potential, and not DFT (103 atoms): 24 s on one shared H100.", "rev-vdW-DF2 relaxation of a slab, 6 runs (96 to 103 atoms): 55 to 1,255 s each on 16 vCPUs (AMD EPYC, Intel Xeon).", "rev-vdW-DF2 single point on a slab, with a search for lower electronic states, 3 runs (96 to 103 atoms): 29 to 462 s each on 16 vCPUs (AMD EPYC).", "r²SCAN+rVV10 single point on a slab, with a search for lower electronic states, 2 runs (96 to 103 atoms): 116 to 151 s each on 16 vCPUs (AMD EPYC).", "optB88-vdW single point on a slab, with a search for lower electronic states, 2 runs (96 to 103 atoms): 31 to 47 s each on 16 vCPUs (AMD EPYC).", "RPBE single point on a slab, with a search for lower electronic states, 2 runs (96 to 103 atoms): 21 to 42 s each on 16 vCPUs (AMD EPYC).", "rev-vdW-DF2 force constants of an adsorbate by finite differences in the DFT code, 2 runs (103 atoms): 317 to 587 s each on 16 vCPUs (AMD EPYC)."]}